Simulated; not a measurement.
{"formula": "Na2UHf2Te6", "space_group": "C2/m", "property": "electric field gradients and quadrupole couplings", "method": {"name": "r²SCAN+rVV10", "program": "dft", "known_error": "In our tests on 74 crystals, none a known magnet or with a U, 83 quadrupole couplings lay typically 10% from the measured ones, but small ones can be far off, and in four salts with nearly degenerate d orbitals Fe's Mössbauer splittings were mostly 1.6 to 3 times too large."}, "notes": ["The gradients are for atoms at rest. Vzz is the tensor's principal value of largest size. A coupling is the size of eQVzz/h, for the isotope's tabulated quadrupole moment Q (Stone, IAEA, INDC(NDS)-0833, 2021). A site's number counts its element's sites in the structure's order.", "Spin–orbit coupling is left out, which can move the gradients at and beside U, Hf and Te. In our tests it moved some heavy elements' by next to nothing, and Bi's in Bi₂Se₃ by over half.", "The gradients are those of the magnetic state, whose order, uneven filling of the orbitals or slight distortion can give a site a gradient or an asymmetry that the structure's symmetry forbids. Where it makes a site's atoms differ, the largest is given. An NQR line leaves out the hyperfine field of that order, which would split it.", "The remaining notes are on the crystal's structure and ground state.", "A partly filled 5f shell has several states in r²SCAN, and a calculation can end in one that is up to 0.1 eV per atom above the lowest, with another gap and another ranking of the magnetic orders. In our tests, r²SCAN's volumes for metals with moments on uranium ran from 4% too small to 7% too large.", "DFT can miss strong correlation in the 5f bands of uranium, so the real states at the Fermi level may be quite different.", "r²SCAN+rVV10 can give a metal moments that are too large, or that the real one lacks, and can choose the wrong order."], "caution": "Some of these results are doubtful; see the notes after them.", "structure": {"cell": {"a": 7.199, "b": 12.556, "c": 7.883, "beta": 107}, "sites": [["Na", "4g", 0, 0.1566, 0], ["U", "2c", 0, 0, 0.5], ["Hf", "4h", 0, 0.3323, 0.5], ["Te", "4i", 0.2862, 0, 0.2684], ["Te", "8j", 0.2523, 0.1763, 0.7322]], "relaxed_in": "r²SCAN+rVV10", "starting_structure": "a calculated one from the Alexandria database"}, "values": {"sites": {"Na": {"Vzz_1e21_V_per_m2": -0.1, "asymmetry": 0.68, "Vzz_axis": "at 42° to its shortest bond (to Te)", "isotope": "23Na", "quadrupole_coupling_size_MHz": 0.253, "highest_NQR_line_MHz": 0.136}, "U": {"Vzz_1e21_V_per_m2": null}, "Hf": {"Vzz_1e21_V_per_m2": -6.65, "asymmetry": 0.06, "isotope": "177Hf", "quadrupole_coupling_size_MHz": 542, "highest_NQR_line_MHz": 116}, "Te1": {"Vzz_1e21_V_per_m2": -7.7, "asymmetry": 0.22}, "Te2": {"Vzz_1e21_V_per_m2": -7.06, "asymmetry": 0.4}}}, "ground_state": {"method": "r²SCAN+rVV10", "program": "dft", "energy_above_hull_meV_per_atom": 34, "magnetic_order": "ferromagnetic", "kind_of_order_is_decided_in_this_method": false}, "notes_on_the_results": {"notes": ["In 10²¹ V/m², Vzz comes out as −2.78 (asymmetry 0.48) at U. That isn't given as a value, since the f shell may be partly filled, and this calculation can't be relied on for which of its orbitals are filled.", "At Hf, Te1 and Te2, a coarser mesh of k-points may change the gradient by up to a quarter, or by 0.04 × 10²¹ V/m² where it is small.", "The remaining notes are on the crystal's structure and ground state.", "The ground state's moments on uranium are the spins alone, without the orbital moments that spin–orbit coupling brings. The real moments on uranium, and their order, may be quite different, and in many such metals they vanish.", "The magnetic order is undecided, since the lowest states are too close to rank with confidence."]}, "run_times": {"this_property": ["r²SCAN+rVV10 single point with electric field gradients, 2 runs (11 atoms, spin-polarised): 2.7 min (294 k-points) and 4.0 min (525 k-points) on 16 vCPUs (Intel Xeon)."]}}